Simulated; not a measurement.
{"formula": "Ni2CoSi", "space_group": "P2_1/m", "property": "magnetocrystalline anisotropy and orbital moments", "method": {"name": "r²SCAN with spin–orbit coupling, in the projected form, by second variation, summed by tetrahedra, without the spins' canting", "program": "dft", "known_error": "On 20 ferromagnetic metals in our tests, given their measured structures and orders, it had the measured easy direction for 16 and the anisotropy constant within a factor of two for 10, but another order can reverse its sign. r²SCAN has no unique form for spins that can tilt. On 60 random magnets with small cells, in the DFT code but with smearing, older PAW data and coarser k-meshes, the spin–orbit part in its multicollinear form, which we trust less, differed from the projected form's by a median of 21%, and had the other sign for 6."}, "notes": ["The anisotropy is for 0 K, and includes the dipolar energy. We haven't tested the orbital moments against measurements.", "An element's sites are numbered as they come in the structure.", "The remaining notes are on the crystal's structure and ground state.", "r²SCAN puts the magnetic metals Cr, Fe and Co too low in energy beside many of their compounds, so one that has been made can seem unstable, most of all where that element is among its competing phases.", "A non-collinear magnetic order, of which none was calculated, may be lower.", "r²SCAN can give a metal moments that are too large, or that the real one lacks, and can choose the wrong order."], "caution": "Some of these results are doubtful; see the notes after them.", "values": {"anisotropy_constant_MJ_per_m3": 0.056, "anisotropy_energy_meV_per_magnetic_atom": 0.015, "easy_axis": "[−0.61 0 1]", "hard_axis": "[1 0 0.72]", "direction_is_clear_of_the_k_point_error": false, "spin_magnetisation_T": 0.48, "orbital_moments_μB": {"spins along [−0.61 0 1]": {"Ni1": 0.006, "Ni2": 0.031, "Co": 0.04}, "spins along b": {"Ni1": 0.01, "Ni2": 0.03, "Co": 0.052}}}, "structure": {"cell": {"a": 4.864, "b": 3.659, "c": 4.877, "beta": 101.93}, "sites": [["Ni", "2e", 0.1007, 0.25, 0.3309], ["Ni", "2e", 0.6111, 0.25, 0.3866], ["Co", "2e", 0.6715, 0.25, 0.8956], ["Si", "2e", 0.1779, 0.25, 0.8244]], "relaxed_in": "r²SCAN", "starting_structure": "a calculated one from the Alexandria database"}, "ground_state": {"method": "r²SCAN", "program": "dft", "energy_above_hull_meV_per_atom": 108, "magnetic_order": "ferromagnetic", "kind_of_order_is_decided_in_this_method": false}, "notes_on_the_results": {"notes": ["Spin–orbit coupling is added to the collinear state by second variation. In r²SCAN the spin moments within atomic spheres are Ni1 0.26, Ni2 0.42, Co 1.27, Si −0.03 μB. The magnetic atoms are taken to be those of Co.", "The easiest direction comes out as [−0.61 0 1]. Spins along b cost 0.0149 meV per magnetic atom more, and along [1 0 0.72], the hardest, 0.1078. The barrier between the first two is K = 0.056 MJ/m³, to within about 0.036 from the k-points and how they are summed. K is too near its error, so which direction is easier isn't settled.", "In meV per magnetic atom, the energy along b less that along [−0.61 0 1] is made of +0.0188 from spin–orbit coupling in second variation with smearing, −0.0052 from removing the smearing and +0.0014 from the dipolar fields between the atoms (without a sample's shape). Half the change in each element's spin–orbit energy is Ni +0.0326, Co −0.0116, Si +0.0004. That splits what two elements cause together equally between them, and would add up to the first part if second order were exact.", "Orbital moments are means over a site's atoms, projected on orthogonalised (Löwdin) atomic orbitals, in second variation, and positive where parallel to the atom's spin.", "The anisotropy field 2|K|/M would be 0.292 T and the hardness 0.55, but no field, magnetic hardness or energy product is given as a value, since K's sign isn't settled.", "The dipolar part is summed over the spin density of the run without spin–orbit coupling. It leaves out each atom's field on itself, taking an atom to be all the points that lie nearest to it. With touching spheres as the atoms, it would be +0.0013 meV per magnetic atom, in place of +0.0014.", "In its projected form, r²SCAN sees the spin density only along the direction that is being tested, so a tilt of the spins away from that direction has no exchange field. Symmetry lets the spins cant when they lie along some of these directions. The projected form leaves out the energy of that canting, which can exceed the whole anisotropy, and reverse its sign.", "The finest k-mesh has 3,456 points. The directions' energies are summed on it by tetrahedra, which have no smearing but converge more slowly with the k-mesh. The density, the spin and orbital moments and the elements' shares have a Gaussian smearing of 0.1 eV. The PAW data and the cutoff, of 561 eV, are the defaults of the DFT code.", "The remaining notes are on the crystal's structure and ground state.", "Another structure of this formula, one from Alexandria in space group P4/mmm, lies 38 meV per atom below the crystal.", "The magnetic order is undecided, since the lowest states are too close to rank with confidence."]}, "run_times": {"this_property": ["r²SCAN single point (8 atoms, 432 k-points, spin-polarised): 31 s on 4 vCPUs (Intel Xeon).", "NumPy and SciPy, dipolar sum over the spin density: 2 s on 4 vCPUs (Intel Xeon).", "r²SCAN single point with force-theorem magnetic anisotropy, continued from the converged state (8 atoms, 432 k-points, 3,456-point k-mesh for the non-self-consistent bands, spin-polarised): 5.6 min on 4 vCPUs (Intel Xeon).", "Together these used 25 vCPU-minutes."]}}